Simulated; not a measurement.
{"formula": "HfAg5", "space_group": "C2/m", "property": "Bader charges", "method": {"name": "r²SCAN, with Bader's analysis of the density", "program": "our DFT code", "known_error": "In our tests on over 100 crystals, our DFT code's and VASP's mean charges of an element differed by 0.01 e in the median, and by about 0.3 e at most, in perchlorates, where our DFT code's match a calculation with all the electrons."}, "notes": ["Sites are numbered by element in the order of the structure's list, and are given only where an element's atoms differ by 0.05 e or more.", "A Bader charge is not an oxidation state: in a salt it's usually smaller, and in an alloy it also counts how the atoms share the space.", "Our own script averages the atoms' charges, and gives any maximum of the density on a bond between two like atoms of a non-metal or metalloid to those atoms.", "Electrons between the atoms, as in an electride, count as an atom's unless the density has a maximum there.", "The values leave out spin–orbit coupling."], "structure": {"cell": {"a": 9.431, "b": 3.822, "c": 6.271, "beta": 107.99}, "sites": [["Hf", "2a", 0, 0, 0], ["Ag", "2c", 0, 0, 0.5], ["Ag", "4i", 0.3303, 0, 0.167], ["Ag", "4i", 0.3369, 0, 0.6642]], "relaxed_in": "r²SCAN", "starting_structure": "a calculated one from the Alexandria database"}, "values": {"mean_charges_e": {"Hf": 1.66, "Ag": -0.33}, "charges_of_unlike_sites_e": {"Ag1": -0.16, "Ag2": -0.42, "Ag3": -0.33}, "mean_basin_volumes_Å3": {"Hf": 14.6, "Ag": 18.6}}, "ground_state": {"method": "r²SCAN", "program": "our DFT code", "energy_above_hull_meV_per_atom": 107, "magnetic_order": "none"}, "run_times": {"this_property": ["Our DFT code, r²SCAN single point with Bader charges (6 atoms, 972 k-points): 37 s on 4 vCPUs (AMD EPYC)."]}}